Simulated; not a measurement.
{"formula": "BaIr3Si7", "space_group": "R-3c", "property": "relaxed structure and formation energy", "method": {"name": "r²SCAN", "program": "dft", "known_error": "On alloys and other crystals with few anions or none in our tests, it missed measured formation enthalpies by 0.05 eV per atom and volumes by 1.5% on average. Its competing phases and elements may have used any of our builds. Put on one zero, their energies agreed within 0.13 meV per atom in nine of ten, but about one magnetic run in fifty ended in another state."}, "notes": ["A learned potential took the relaxation's first steps, and DFT finished it. No distortion of lower symmetry was looked for, except any that an order of spins or orbitals brings, so the crystal may be unstable against one.", "The values with spin–orbit coupling rest on a further run, with no atom moved. All the others leave it out.", "The hull is built from a list of measured and predicted phases of these elements, in the same method. Most of those were relaxed by a learned potential and then loosely by DFT, which in a few left the potential's cell as it was.", "In our tests the cohesive energies of 22 transition metals missed by 0.4 eV per atom on average, and a compound carries its elements' errors in proportion.", "The states at the Fermi level are averaged over about 0.1 eV.", "A label such as Si1 counts that element's sites, in the structure's order.", "The formation energy is relative to bcc Ba, fcc Ir and diamond Si.", "Our list of phases has no other structure of this formula, so none was compared."], "values": {"formation_energy_eV_per_atom": -0.49, "energy_above_hull_meV_per_atom": 121, "cohesive_energy_eV_per_atom": 5.59, "band_gap_eV": 0.0, "states_at_fermi_level_per_eV_per_atom": 0.28, "unenhanced_sommerfeld_coefficient_mJ_per_K2_per_mol_of_atoms": 0.66, "density_g_per_cm3": 8.51, "volume_Å3_per_atom": 16.15, "magnetic_order": "none", "formation_energy_with_spin_orbit_eV_per_atom": -0.482, "band_gap_with_spin_orbit_eV": 0.0, "states_at_fermi_level_with_spin_orbit_per_eV_per_atom": 0.28, "dimensions_of_bonding": 3, "is_polar": false, "nearest_neighbours_Å": {"Ir–Si": 2.45, "Ba–Ir": 3.16}, "neighbours": {"Ba": "6 Ir at 3.16 Å and 12 Si (6 at 3.21 and 6 at 3.27 Å)", "Ir": "7 Si at 2.45 to 2.58 Å and 2 Ba at 3.16 Å", "Si1": "3 Ir at 2.45 Å and 6 Si at 2.72 Å", "Si2": "3 Ir (1 at 2.47, 1 at 2.56 and 1 at 2.58 Å), 5 Si at 2.58 to 2.92 Å and 2 Ba at 3.21 and 3.27 Å"}, "lowest_mixture_of_other_formulas": [{"formula": "BaIr2Si9", "space_group": "C2/c", "share_of_atoms": 0.519, "formation_energy_eV_per_atom": -0.426, "structure_is_by_analogy": true}, {"formula": "Ir3Si5", "space_group": "P2_1/c", "share_of_atoms": 0.242, "formation_energy_eV_per_atom": -0.666, "structure_is_from": "the Materials Project"}, {"formula": "BaIr2Si2", "space_group": "P2_1/c", "share_of_atoms": 0.238, "formation_energy_eV_per_atom": -0.958, "structure_is_from": "the Materials Project"}], "energy_above_that_mixture_meV_per_atom": 121}, "structure": {"cell": {"a": 7.753, "c": 20.472}, "sites": [["Ba", "6b", 0, 0, 0], ["Ir", "18e", 0.316, 0, 0.25], ["Si", "6a", 0, 0, 0.25], ["Si", "36f", 0.0109, 0.1972, 0.1388]], "relaxed_in": "r²SCAN", "before_relaxation": {"source": "a calculated one from the Alexandria database", "space_group": "R-3c", "cell": {"a": 7.792, "c": 20.612}, "sites": [["Ba", "6b", 0, 0, 0], ["Ir", "18e", 0.3149, 0, 0.25], ["Si", "6a", 0, 0, 0.25], ["Si", "36f", 0.0113, 0.199, 0.1384]]}}, "notes_on_the_results": {"notes": ["The relaxed crystal is itself among the listed phases, one built by analogy with a form of CaIr₃Si₇.", "No moments survive from a start with parallel spins."]}, "run_times": {"relaxation_and_ground_state": ["The learned potential PET-MAD, first guess at the structure, which DFT may not use (22 atoms): 13 s on 4 vCPUs (AMD EPYC).", "r²SCAN single point, 2 runs (22 atoms): 22 s (98 k-points, light settings) and 28 s (3×3×3 k-mesh, spin-polarised) on 4 vCPUs (Intel Xeon).", "r²SCAN single point, 2 runs (22 atoms): 10 s (98 k-points, spin-polarised, light settings) and 15 s (320 k-points) on 16 vCPUs (Intel Xeon).", "r²SCAN relaxation (22 atoms, 5×5×5 k-mesh, 5 steps): 8 s on 16 vCPUs (AMD EPYC).", "r²SCAN single point with band energies (22 atoms, 5×5×5 k-mesh, bands at 90 k-points): 20 s on 16 vCPUs (Intel Xeon).", "r²SCAN single point with density of states (22 atoms, 4×4×4 k-mesh, 8×8×8 k-mesh for the density of states): 7 s on 16 vCPUs (AMD EPYC).", "r²SCAN+SOC single point with density of states (22 atoms, 4×4×4 k-mesh, 8×8×8 k-mesh for the density of states): 21 s on 16 vCPUs (AMD EPYC).", "Together these used 26 vCPU-minutes."]}}